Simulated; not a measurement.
{"formula": "CsNaOs2O8", "space_group": "P-3m1", "property": "relaxed structure and formation energy", "method": {"name": "r²SCAN", "program": "dft", "known_error": "On oxides and halides in our tests, it missed measured formation enthalpies by 0.07 eV per atom and volumes by 1% on average. Its competing phases and elements may have used any of our builds. Put on one zero, their energies agreed within 0.13 meV per atom in nine of ten, but about one magnetic run in fifty ended in another state."}, "notes": ["A learned potential took the relaxation's first steps, and DFT finished it. No distortion of lower symmetry was looked for, except any that an order of spins or orbitals brings, so the crystal may be unstable against one.", "The values with spin–orbit coupling rest on a further run, with no atom moved and the spins started along c. All the others leave it out.", "The hull is built from a list of measured and predicted phases of these elements, in the same method. Most of those were relaxed by a learned potential and then loosely by DFT, which in a few left the potential's cell as it was.", "In our tests the cohesive energies of 22 transition metals missed by 0.4 eV per atom on average, and a compound carries its elements' errors in proportion.", "A label such as O1 counts that element's sites, in the structure's order.", "The formation energy is relative to bcc Cs, bcc Na, hcp Os and O₂ molecules.", "Our list of phases has no other structure of this formula, so none was compared.", "Its gap is called direct or indirect in the zone of the magnetic cell, which is twice as large as the crystal's primitive cell and folds its bands.", "The magnetic orders were compared without spin–orbit coupling, which is strong on Os, and can change which is lowest.", "r²SCAN can choose the wrong magnetic order, or give one to a crystal that really has none."], "caution": "Some of these results are doubtful; see the notes after them.", "structure": {"cell": {"a": 6.025, "c": 8.108}, "sites": [["Cs", "1a", 0, 0, 0], ["Na", "1b", 0, 0, 0.5], ["Os", "2d", "1/3", "2/3", 0.2513], ["O", "2d", "1/3", "2/3", 0.0362], ["O", "6i", 0.175, 0.825, 0.3182]], "relaxed_in": "r²SCAN", "before_relaxation": {"source": "a calculated one from the Alexandria database", "space_group": "P-3m1", "cell": {"a": 6.104, "c": 8.398}, "sites": [["Cs", "1a", 0, 0, 0], ["Na", "1b", 0, 0, 0.5], ["Os", "2d", "1/3", "2/3", 0.2536], ["O", "2d", "1/3", "2/3", 0.043], ["O", "6i", 0.1749, 0.8251, 0.3194]]}}, "values": {"formation_energy_eV_per_atom": -1.337, "energy_above_hull_meV_per_atom": 35, "cohesive_energy_eV_per_atom": 4.73, "band_gap_eV": 0.23, "gap_is_direct": true, "least_direct_gap_eV": 0.23, "density_g_per_cm3": 4.33, "volume_Å3_per_atom": 21.24, "magnetic_order": "antiferromagnetic", "kind_of_order_is_decided_in_this_method": false, "net_moment_μB_per_formula_unit": 0.0, "formation_energy_with_spin_orbit_eV_per_atom": -1.337, "band_gap_with_spin_orbit_eV": 0.23, "dimensions_of_bonding": 3, "is_polar": false, "nearest_neighbours_Å": {"Os–O": 1.74, "Na–O": 2.35, "Cs–O": 3.16}, "neighbours": {"Cs": "12 O (6 at 3.16 and 6 at 3.49 Å)", "Na": "6 O at 2.35 Å [NaO₆ octahedron, angles 85 to 95°]", "Os": "4 O at 1.74 Å [OsO₄ tetrahedron]", "O1": "1 Os at 1.74 Å and 3 Cs at 3.49 Å", "O2": "1 Os at 1.74 Å, 1 Na at 2.35 Å and 1 Cs at 3.16 Å"}, "lowest_mixture_of_other_formulas": [{"formula": "CsOsO4", "space_group": "Pnma", "share_of_atoms": 0.5, "formation_energy_eV_per_atom": -1.395, "structure_is_by_analogy": true}, {"formula": "NaOsO4", "space_group": "I4_1/a", "share_of_atoms": 0.5, "formation_energy_eV_per_atom": -1.349, "structure_is_by_analogy": true}], "energy_above_that_mixture_meV_per_atom": 35}, "notes_on_the_results": {"notes": ["Through its 6 O, Na shares corners with 6 Os. Through its 4 O, Os shares corners with 3 Na. That count leaves out Cs.", "The magnetic order is undecided, since the lowest states are too close to rank with confidence.", "In its magnetic order, a distortion strains the crystal by up to 1.0% and shifts atoms by up to 0.08 Å, which is averaged out in the structure that is given.", "Spin–orbit coupling changes the gap by at most a third, and on average narrows the direct gaps by under a third of the least one, so the bands are taken not to be inverted by it.", "Without a U, the gap in r²SCAN of a compound with moments on an open d shell can be several times too narrow."]}, "run_times": {"relaxation_and_ground_state": ["The learned potential PET-MAD, first guess at the structure, which DFT may not use (12 atoms): 12 s on 4 vCPUs (AMD EPYC).", "r²SCAN single point, 8 runs (12 atoms): from 10 s (75 k-points, spin-polarised, light settings) to 40 s (100 k-points, spin-polarised, light settings) on 4 vCPUs (Intel Xeon), summing to 2.8 min.", "r²SCAN single point, 14 runs (spin-polarised): from 8 s (24 atoms, 72 k-points, light settings) to 46 s (24 atoms, 144 k-points) on 16 vCPUs, summing to 5.4 min.", "r²SCAN relaxation, 5 runs (spin-polarised): from 17 s (12 atoms, 240 k-points, 5 steps) to 2.0 min (24 atoms, 80 k-points, 9 steps) on 16 vCPUs (Intel Xeon), summing to 5.1 min.", "r²SCAN single point with band energies, 3 runs (24 atoms, spin-polarised): from 21 s (24 k-points, bands at 10 k-points) to 56 s (144 k-points, bands at 35 k-points) on 16 vCPUs (Intel Xeon), summing to 2.2 min.", "r²SCAN+SOC single point with band energies, 2 runs (24 atoms, 24 k-points): 47 s (bands at 10 k-points) and 82 s (with a search for the band edges over many further k-points) on 16 vCPUs (Intel Xeon).", "Together these used 4.1 vCPU-hours."]}}